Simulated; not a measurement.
{"formula": "CsNaPtBr6", "space_group": "P312", "property": "spin–orbit splittings at the band edges", "method": {"name": "r²SCAN with spin–orbit coupling", "program": "dft", "known_error": "In our tests on 11 semiconductors with no atom heavier than tellurium, r²SCAN's split-off energies were typically 5% under the measured ones (in Carrier and Wei, arXiv:cond-mat/0403409), while its gaps are usually too narrow, and its spin splittings have had only one test against measurement (Sakano et al., arXiv:1205.3005)."}, "notes": ["The bands, and so the gap, were made self-consistent with spin–orbit coupling, with no atom moved.", "Coordinates of k are in the reciprocal axes of the conventional cell.", "The remaining notes are on the crystal's structure and ground state.", "In our tests on compounds of Rh, Ir, Pd, Pt or Au with oxygen or a halogen, the gap in r²SCAN+rVV10 was typically 30 to 50% narrower than HSE06's, which may itself be too wide.", "With spin–orbit coupling a gap in r²SCAN+rVV10 is usually too narrow, so it needn't be nearer the real one than the gap without."], "structure": {"cell": {"a": 7.036, "c": 7.825}, "sites": [["Cs", "1a", 0, 0, 0], ["Na", "1d", "1/3", "2/3", 0.5], ["Pt", "1f", "2/3", "1/3", 0.5], ["Br", "6l", 0.3835, 0.0438, 0.6855]], "relaxed_in": "r²SCAN+rVV10", "starting_structure": "a calculated one from the Alexandria database"}, "values": {"r²SCAN_gap_without_the_coupling_eV": 2.06, "r²SCAN_gap_with_the_coupling_eV": 1.94, "valence_top_at": "near k = (0.67, −0.33, 0.08)", "conduction_bottom_at": "near k = (0.67, −0.33, 0.08)", "valence_spin_splitting_meV": 90, "conduction_spin_splitting_meV": 13}, "ground_state": {"method": "r²SCAN+rVV10", "program": "dft", "energy_above_hull_meV_per_atom": 105, "magnetic_order": "none"}, "notes_on_the_results": {"notes": ["Without the coupling, the valence edge at M has three levels within 146 meV. With it, the second pair of levels there lies 109 meV lower than the first, and the third 238 meV lower. The closest fit to one threefold level has a split-off energy of 153 meV. That doesn't count as a value, since without the coupling another level lies only 151 meV beyond them, and may be among those pairs.", "Without the coupling, the conduction edge isn't a threefold level that lies clear of the other bands, so it gets no split-off energy.", "Spins at the valence edge: the band's two branches lie 90 meV apart, with their spins along [0 0 1]. The edge is a valley away from the k-points at which time reversal makes them meet, so it has no linear coefficient. Of such points the band comes nearest to the edge at M, 53 meV lower, near which its branches part by 2αk, with α of 0.21 eV Å roughly along [0 1 0] and next to nothing across it.", "Spins at the conduction edge: the band's two branches lie 13 meV apart, with their spins along [0 0 1]. The edge is a valley away from the k-points at which time reversal makes them meet, so it has no linear coefficient. Of such points the band comes nearest to the edge at L, 42 meV higher, near which its branches part by 2αk, with α of 0.06 eV Å along [0 2 −3] and next to nothing across it."]}, "run_times": {"this_property": ["r²SCAN single point, 2 runs (9 atoms): 15 s (48 k-points) and 20 s (150 k-points) on 4 vCPUs (Intel Xeon).", "r²SCAN single point with band energies, 3 runs (9 atoms, 48 k-points): from 11 s (bands at 7 k-points) to 22 s (bands at 35 k-points) on 4 vCPUs (Intel Xeon), summing to 49 s.", "r²SCAN+SOC single point with band energies (9 atoms, 48 k-points, with a search for the band edges over many further k-points): 15 s on 16 vCPUs (AMD EPYC).", "Together these used 9.6 vCPU-minutes."]}}